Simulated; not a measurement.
{"formula": "Y2Co3", "space_group": "Cmce", "property": "altermagnetism and spin splitting", "method": {"name": "r²SCAN", "program": "dft", "known_error": "Its classing of a given order agreed with a second analysis for all 137 antiferromagnets in our tests, so it is as sure as the calculated order and structure."}, "notes": ["The remaining notes are on the crystal's structure and ground state.", "r²SCAN puts the magnetic metals Cr, Fe and Co too low in energy beside many of their compounds, so one that has been made can seem unstable, most of all where that element is among its competing phases.", "r²SCAN can give a metal moments that are too large, or that the real one lacks, and can choose the wrong order."], "structure": {"cell": {"a": 5.863, "b": 9.148, "c": 6.74}, "sites": [["Y", "8f", 0, 0.1725, 0.4066], ["Co", "4a", 0, 0, 0], ["Co", "8e", 0.25, 0.4311, 0.25]], "relaxed_in": "r²SCAN", "starting_structure": "a calculated one, made by putting other elements into a structure from the Materials Project or the Crystallography Open Database and relaxing it with the learned potential PET-OMat"}, "values": {"is_altermagnet": false, "largest_spin_moment_within_a_sphere_μB": 1.81, "best_other_order_less_best_altermagnet_meV_per_magnetic_atom": -191}, "ground_state": {"method": "r²SCAN", "program": "dft", "energy_above_hull_meV_per_atom": 13, "magnetic_order": "antiferromagnetic"}, "notes_on_the_results": {"notes": ["In the calculated order, spins are parallel out to 4.47 Å, and opposed in all of the Co1–Co2 pairs at 4.53 Å and in all of the Co2–Co2 pairs at 4.57 Å. An element's sites are numbered as they come in the structure. The real crystal's pattern can be another.", "It isn't an altermagnet, since a translation takes one spin's atoms to the other's, which makes the two spins' bands the same at every k-point. Of the orders that were searched, the best altermagnet lies 191 meV per Co higher. That compares the best order of each sort on the structure and k-points of the search's rougher runs, and so leaves out what each gains by relaxing."]}}